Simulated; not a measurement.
{"formula": "Sr2Rh2Sb", "space_group": "C2/c", "property": "electric field gradients and quadrupole couplings", "method": {"name": "r²SCAN", "program": "dft", "known_error": "In our tests on 74 crystals, 83 quadrupole couplings of various elements lay typically 10% from the measured ones, and within 25% four times in five, though small ones can be far off."}, "notes": ["The gradients are for atoms at rest. Vzz is the tensor's principal value of largest size. A coupling is the size of eQVzz/h, for the isotope's tabulated quadrupole moment Q (Stone, IAEA, INDC(NDS)-0833, 2021).", "Spin–orbit coupling is left out, which can move the gradients at and beside Sb. In our tests it moved some heavy elements' by next to nothing, and Bi's in Bi₂Se₃ by over half."], "caution": "Some of these results are doubtful; see the notes after them.", "values": {"sites": {"Sr": {"Vzz_1e21_V_per_m2": 7.31, "asymmetry": 0.98, "isotope": "87Sr", "quadrupole_coupling_size_MHz": 53.9, "highest_NQR_line_MHz": 8.24}, "Rh": {"Vzz_1e21_V_per_m2": -7.77, "asymmetry": 0.51}, "Sb": {"Vzz_1e21_V_per_m2": -3.52, "asymmetry": 0.91, "Vzz_axis": "at 57° to its shortest bond (to Rh)", "isotope": "121Sb", "quadrupole_coupling_size_MHz": 46.2, "highest_NQR_line_MHz": 12.4}}}, "structure": {"cell": {"a": 10.172, "b": 6.011, "c": 8.126, "beta": 102.25}, "sites": [["Sr", "8f", 0.1475, 0.1366, 0.1459], ["Rh", "8f", 0.1327, 0.3628, 0.5008], ["Sb", "4e", 0, 0.6123, 0.25]], "relaxed_in": "r²SCAN", "starting_structure": "a calculated one from the Alexandria database"}, "ground_state": {"method": "r²SCAN", "program": "dft", "energy_above_hull_meV_per_atom": 43, "magnetic_order": "none"}, "notes_on_the_results": {"notes": ["By Löwdin's projections, Sb's p orbital along the axis of Vzz holds 1.12 electrons, and the two across it 1.15 each on average. These counts move charge from anions to cations, so they compare only between sites with like neighbours, and to about 0.03 electron. In our tests an imbalance of under 0.2 electron followed the gradient poorly.", "At Sr and Rh, a coarser mesh of k-points may change the gradient by up to a quarter, or by 0.04 × 10²¹ V/m² where it is small.", "Where the asymmetry is near 1, Vzz's sign and axis say little."]}, "run_times": {"this_property": ["r²SCAN single point with electric field gradients, 2 runs (10 atoms): 19 s (784 k-points) and 34 s (1,680 k-points) on 16 vCPUs (AMD EPYC).", "r²SCAN single point (10 atoms, 384 k-points): 17 s on 16 vCPUs (AMD EPYC).", "Together these used 19 vCPU-minutes."]}}